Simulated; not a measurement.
{"formula": "TaV4W3", "space_group": "Pmmm", "property": "plasma frequency and Fermi velocity", "method": {"name": "r²SCAN", "program": "The DFT code and BoltzTraP2 26.3.1", "known_error": "In our tests on 28 metals, its plasma frequencies missed the measured ones by 13% in the median and were mostly too high, most of all in the magnets Fe and FeSn, at 1.7 and 2.6 times the measured."}, "notes": ["BoltzTraP2 interpolated the bands from 5280 irreducible k-points. The sums over the Fermi surface are at 300 K, without spin–orbit coupling. The plasma frequency is Drude's, unscreened. All electrons are taken to have one mean free path λ, which isn't calculated. Correlations that make electrons heavier are left out."], "values": {"plasma_frequency_eV": 6.54, "rms_fermi_velocity_1e5_m_per_s": 4.85, "resistivity_times_mean_free_path_1e-16_ohm_m2": 6.17, "lowest_plasma_frequency_eV": 5.6, "highest_plasma_frequency_eV": 7.41, "resistivity_times_mean_free_path_along_best_axis_1e-16_ohm_m2": 4.71, "resistivity_times_mean_free_path_along_worst_axis_1e-16_ohm_m2": 8.23}, "structure": {"cell": {"a": 3.081, "b": 4.389, "c": 8.705}, "sites": [["Ta", "1a", 0, 0, 0], ["V", "1f", 0.5, 0.5, 0], ["V", "1h", 0.5, 0.5, 0.5], ["V", "2s", 0.5, 0, 0.2577], ["W", "1c", 0, 0, 0.5], ["W", "2r", 0, 0.5, 0.2501]], "relaxed_in": "r²SCAN", "starting_structure": "a calculated one from the Alexandria database"}, "ground_state": {"method": "r²SCAN", "program": "dft", "energy_above_hull_meV_per_atom": 73, "magnetic_order": "none"}, "notes_on_the_results": {"notes": ["The plasma frequency is 7.41 eV along a, 6.47 along b and 5.60 along c, with a root mean square of 6.54. On their own k-mesh, these sums have 1.02 states per eV and atom at the Fermi level.", "The resistivity times λ is 4.71 × 10⁻¹⁶ Ω m² along a, 6.55 along b and 8.23 along c, with a harmonic mean of 6.17."]}, "run_times": {"this_property": ["r²SCAN single point with band energies (8 atoms, 378 k-points, bands at 120 k-points): 11 s on 4 vCPUs (AMD EPYC).", "r²SCAN single point with band energies, 12 runs (8 atoms, 378 k-points): from 9 s (bands at 320 k-points) to 28 s (bands at 1,320 k-points) on 16 vCPUs, summing to 3.1 min.", "BoltzTraP2, band interpolation and Boltzmann transport, 4 runs (8 atoms, 10 bands): from 9 s (120 irreducible k-points) to 25 s (1,980 irreducible k-points) on 4 vCPUs (AMD EPYC), summing to 54 s.", "BoltzTraP2, band interpolation and Boltzmann transport (8 atoms, 10 bands, 5,280 irreducible k-points): 91 s on 32 vCPUs (AMD EPYC).", "Together these used 1.7 vCPU-hours."]}}